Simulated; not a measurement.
{"title": "The residual resistivity of CuAl2 (θ phase) with Ar on sites of Al, 6.2 for each 100 of all its sites, which is 9% of its Al sites", "composition, at.%": {"Cu": 33.3, "Al": 60.5, "Ar": 6.2}, "the perfect crystal": "CuAl2 (θ phase), I4/mcm (140)", "series": ["The residual resistivity of CuAl2 (θ phase) with Ar on sites of Al", "The residual resistivity of CuAl2 (θ phase) with defects, about 6 for each 100 of all the crystal's sites", "The residual resistivity of aluminides with Ar on sites of Al, about 6 for each 100 of all the crystal's sites"], "method": "The Kubo–Greenwood formula, summed by our own script on the levels and velocities of plane-wave PAW DFT in VASP 6.6.1, in r²SCAN, PBEsol and LDA, all on structures that PBEsol relaxed at 400 eV on 2×2×2 k-points. Each method has one self-consistent run on each cell, on 8 other inequivalent k-points, at 400 eV, with a Gaussian smearing of 0.1 eV and the PBE PAW datasets Al, Ar and Cu. The runs have no spin, and no moments were tried. A periodic cell conducts perfectly by itself, so each one's conductivity, as a mean over directions, was summed with an added scattering rate η of 0.1 to 0.5 eV (a Lorentzian's half width), and fitted to 1/(ρ + aη) + cη. The result is the cells' mean ρ, and the extrapolation is our own. The atoms are at rest, so it leaves out phonons, as well as grain boundaries, surfaces, spin–orbit coupling and localisation beyond the cell.", "structures found by": "Three supercells of different shapes each had 70 Cu and 140 Al sites. In each, 13 random Al atoms were replaced by Ar. Each cell was shaken and relaxed on the learned potential PET-MAD, and PBEsol then relaxed its atoms and its cell. The disorder is frozen in, and wasn't annealed. We didn't calculate whether the crystal would hold so much, or would hold it in this form, so a real film may instead have other defects, clusters or a second phase.", "our tests": "We compared about 680 of our results with about 3 defects for each 100 sites, in PBEsol, with the dilute limit by another method and program, which they needn't match exactly. In hosts with ample carriers, about 530 defects with no spin gave a median of 0.99 times that limit, with four fifths between 0.78 and 1.22 times, and all between 0.3 and 2.5. Another 70 weak scatterers, whose limit is under 5 µΩ·cm, gave 0.8 to 2.3 times, and 34 that were run with spin 0.2 to 1.9. In semimetals and other hosts with few carriers, 46 gave 0.1 to 3.3 times. That leaves out the cases that we call unresolved and ten whose guests lay in another place, and no larger amount was compared. The functionals share these errors, so their spread is no bound on them.", "lab check": "This method narrowly passed its lab check on crystals. r²SCAN (or PBEsol, for three with moments) was off by a factor of 1.32 on average, where our limit for passing is 1.35, against the measured residual resistivities of 21 crystals with 2 to 26% of vacancies or solutes. It gave 0.6 to 1.3 times the measured value, but 3.5 times for one nitride whose perfect crystal is unstable. It put in the right order all ten pairs that differ only in amount, and whose measured values differ by over 20%. None had interstitials or exchanged atoms, and none was of NiAl, TiN, Ru, Mo, Rh or Ir.", "doubts": ["Some of these results are doubtful; see the notes after them."], "results": {"r²SCAN": {"the residual resistivity, in µΩ·cm": 65.2, "the same from each cell alone, µΩ·cm": [70.4, 62.3, 62.8], "the same from η of 0.2 to 0.6 eV, µΩ·cm": 66.9, "the same for the perfect crystal, which should give zero, µΩ·cm": 0.8, "states at the Fermi level, per eV and atom": 0.3, "the perfect crystal's states there": 0.29}, "PBEsol": {"the residual resistivity, in µΩ·cm": 60.7, "the same from each cell alone, µΩ·cm": [65.4, 58.6, 58.1], "the same from η of 0.2 to 0.6 eV, µΩ·cm": 62.0, "the same for the perfect crystal, which should give zero, µΩ·cm": 0.7, "states at the Fermi level, per eV and atom": 0.32, "the perfect crystal's states there": 0.31}, "LDA": {"the residual resistivity, in µΩ·cm": 59.8, "the same from each cell alone, µΩ·cm": [64.5, 58.0, 57.1], "the same from η of 0.2 to 0.6 eV, µΩ·cm": 61.1, "the same for the perfect crystal, which should give zero, µΩ·cm": 0.7, "states at the Fermi level, per eV and atom": 0.32, "the perfect crystal's states there": 0.31}}, "the methods' range, as % of their mean": 9, "the resistivity over the number of defects for each 100 of all the sites, µΩ·cm": {"r²SCAN": 11, "PBEsol": 9.8, "LDA": 9.7}, "each element's rough share of the states at the Fermi level within the atoms' spheres, in r²SCAN, %": {"Cu": 55, "Al": 42, "Ar": 3}, "the relaxed cells, in PBEsol": {"density, g/cm³": 4.23, "the perfect crystal's density, g/cm³": 4.49, "swelling over the perfect crystal with as many sites, % by volume (unsure by 0.5 points or more)": 8.4, "the largest principal strain of any cell against the perfect crystal, at equal volumes, % (unsure by up to 2 points)": 3.1, "rms move of the atoms from their sites, Å": 0.47, "shortest and typical distance from an atom of the first element to the nearest of the second, Å": {"Ar–Ar": [2.68, 3.03], "Ar–Cu": [2.55, 2.86], "Ar–Al": [2.45, 2.91], "Cu–Cu": [2.33, 2.45], "Cu–Al": [2.31, 2.47], "Al–Al": [2.49, 2.71]}}, "the first cell": {"vectors, Å": [[-12.134, -5.872, 4.883], [-6.564, 12.547, -5.132], [-2.986, -9.115, -12.465]], "atoms, Å": [["Al", -17.76, -1.41, -10.29], ["Al", -17.03, -4.18, -10.36], ["Al", -17.61, -3.52, -7.64], ["Al", -14.68, 1.36, -12.62], ["Al", -13.58, -1.87, -12.65], ["Al", -14.74, -0.52, -10.3], ["Al", -5.03, -8.07, -10.02], ["Al", -10.85, -1.16, -12.37], ["Al", -11.75, 2.51, -12.69], ["Al", -13.88, -4.31, -6.55], ["Al", -13.08, -9.93, -5.15], ["Al", -13.06, -8.05, -7.4], ["Al", -14.31, -6.75, -5.13], ["Al", -11.01, -1.41, -9.54], ["Al", -9.98, -7.05, -7.5], ["Al", -10.05, -4.99, -10.03], ["Al", -11.24, -3.83, -7.58], ["Al", -8.15, 1.59, -12.59], ["Al", -6.95, -3.76, -9.92], ["Al", -7.15, -1.8, -12.43], ["Al", -8.33, -0.7, -10.18], ["Al", -8.17, -5.03, -7.65], ["Al", -13.6, 2.36, -10.26], ["Al", -7.03, -8.03, -7.59], ["Al", -8.18, -6.9, -5.21], ["Al", -5.05, -1.68, -10.37], ["Al", -3.99, -6.98, -7.62], ["Al", -3.99, -5.06, -10.07], ["Al", -5.01, -4.05, -7.65], ["Al", -11.08, -8.07, -5.14], ["Al", -16.65, -0.43, -7.78], ["Al", -16.63, 1.46, -10.28], ["Al", -17.59, 2.45, -7.75], ["Al", -14.69, 1.38, -7.75], ["Al", -13.35, -1.76, -7.57], ["Al", -14.82, -0.54, -5.35], ["Al", -11.68, 4.37, -10.51], ["Al", -9.12, -0.47, -7.55], ["Al", -10.26, 1.2, -10.62], ["Al", -1.99, -5.1, -7.55], ["Al", -7.36, 2.4, -10.15], ["Al", -19.54, -1.54, -7.82], ["Al", -8.63, 5.54, -10.43], ["Al", -10.95, -1.27, -5.63], ["Al", -9.94, -7.1, -2.64], ["Al", -10.13, -5.02, -5.27], ["Al", -10.69, -4.54, -2.63], ["Al", -7.71, 2.02, -7.54], ["Al", -7.33, -3.99, -5.23], ["Al", -6.95, -2.15, -7.54], ["Al", -17.66, -1.45, -5.4], ["Al", -4.28, -1.23, -7.83], ["Al", -16.37, -4.66, -5.27], ["Al", -4.87, 1.79, -7.59], ["Al", -5.12, -2.44, -5.36], ["Al", -10.47, 5.76, -8.37], ["Al", -3.94, -5.03, -5.26], ["Al", -4.7, -4.24, -2.58], ["Al", -14.25, -5.66, -2.54], ["Al", -19.71, 2.59, -5.25], ["Al", -12.94, -8.21, -2.62], ["Al", -14.11, -6.84, -0.09], ["Al", -17.75, 4.49, -5.24], ["Al", -5.61, 4.39, -7.54], ["Al", -16.77, 1.49, -5.27], ["Al", -17.85, 2.61, -2.87], ["Al", -8.12, -4.93, -2.67], ["Al", -14.05, 2.06, -5.07], ["Al", -14.83, 5.76, -5.22], ["Al", -14.02, -1.03, -2.67], ["Al", -14.33, -0.54, 0.07], ["Al", -10.61, -1.0, -2.86], ["Al", -10.31, 1.3, -4.56], ["Al", -12.12, 2.58, -2.61], ["Al", -8.55, 7.59, -7.63], ["Al", -8.22, 4.7, -7.46], ["Al", -8.74, 5.49, -4.9], ["Al", -10.52, -0.8, -0.17], ["Al", -16.76, 5.68, -2.77], ["Al", -10.14, -4.9, 0.0], ["Al", -11.24, -3.81, 2.34], ["Al", -9.66, 1.31, -1.85], ["Al", -7.35, -3.84, -0.05], ["Al", -7.86, -0.79, 0.01], ["Al", -4.93, 5.1, -4.98], ["Al", -3.15, -0.76, -1.91], ["Al", -3.61, 1.33, -5.28], ["Al", -4.4, 1.46, -2.59], ["Al", -13.88, -4.41, 2.02], ["Al", -7.73, 8.42, -5.08], ["Al", -7.47, 10.4, -7.69], ["Al", -1.96, -1.16, 0.42], ["Al", -14.86, 7.68, -2.76], ["Al", -13.94, 2.32, -0.04], ["Al", -13.82, 4.64, -2.77], ["Al", -17.94, -3.32, -12.83], ["Al", -5.13, -2.27, 0.21], ["Al", -10.84, 5.62, -2.69], ["Al", -10.65, 7.42, -5.09], ["Al", -11.74, 8.59, -2.62], ["Al", -12.27, 4.61, -0.3], ["Al", -13.29, -10.12, -9.97], ["Al", -11.24, 2.2, 0.1], ["Al", -13.51, -7.55, -9.97], ["Al", -8.76, 7.46, -2.61], ["Al", -8.12, 4.92, -2.37], ["Al", -11.41, -3.8, -12.22], ["Al", -17.88, 4.72, -0.31], ["Al", -4.37, 5.15, -2.38], ["Al", -5.05, 7.89, -5.13], ["Al", -7.89, -1.33, -14.98], ["Al", -10.89, -8.13, -10.05], ["Al", -16.73, -0.4, -12.75], ["Al", -10.08, -11.11, -9.99], ["Al", -11.12, -9.95, -7.55], ["Al", -7.96, -4.6, -12.3], ["Al", -6.89, -10.16, -9.9], ["Al", -6.8, -8.09, -12.25], ["Al", -8.15, -6.94, -10.03], ["Al", -17.41, -7.96, -9.85], ["Al", -4.06, -6.96, -12.52], ["Al", -13.26, -1.76, 2.42], ["Al", -5.16, -3.79, -12.39], ["Al", -14.23, -10.99, -7.5], ["Al", -19.66, -3.34, -10.33], ["Al", -19.79, -1.37, -12.82], ["Al", -14.17, -12.86, -5.16], ["Ar", -15.37, -5.83, -8.4], ["Ar", -13.53, -3.92, -9.94], ["Ar", -9.94, 0.72, -14.71], ["Ar", -12.97, -3.23, -4.14], ["Ar", -11.15, 2.18, -7.65], ["Ar", -7.7, 0.03, -4.62], ["Ar", -13.23, 4.31, -7.77], ["Ar", -15.44, 0.96, -2.52], ["Ar", -12.67, -3.05, -0.85], ["Ar", -11.76, 4.11, -5.49], ["Ar", -6.64, 2.71, -4.14], ["Ar", -6.79, -1.88, -2.76], ["Ar", -6.87, 2.46, -0.98], ["Cu", -18.61, -5.57, -8.98], ["Cu", -6.34, 0.31, -11.27], ["Cu", -15.8, -2.41, -11.53], ["Cu", -15.81, -2.39, -9.01], ["Cu", -12.72, 0.27, -13.76], ["Cu", -12.53, 0.36, -11.37], ["Cu", -15.16, -8.88, -6.33], ["Cu", -15.08, -8.97, -3.93], ["Cu", -11.88, -6.15, -8.76], ["Cu", -12.13, -5.98, -6.34], ["Cu", -9.29, -2.79, -11.2], ["Cu", -9.11, -2.91, -8.81], ["Cu", -9.01, -9.07, -6.3], ["Cu", -15.66, 3.44, -9.02], ["Cu", -6.06, -6.02, -8.83], ["Cu", -6.07, -6.01, -6.38], ["Cu", -18.7, 0.56, -9.03], ["Cu", -18.7, 0.53, -6.55], ["Cu", -15.58, -2.55, -6.55], ["Cu", -15.82, -2.36, -3.99], ["Cu", -12.79, 0.21, -8.98], ["Cu", -12.75, 0.31, -6.4], ["Cu", -9.58, 3.4, -11.61], ["Cu", -9.46, 3.52, -9.23], ["Cu", -12.1, -6.19, -3.85], ["Cu", -12.04, -6.14, -1.38], ["Cu", -9.19, -2.86, -6.41], ["Cu", -9.49, -2.94, -3.99], ["Cu", -6.42, 0.13, -8.67], ["Cu", -5.61, -0.1, -6.2], ["Cu", -6.09, -5.72, -3.95], ["Cu", -12.76, 6.96, -6.42], ["Cu", -2.91, -3.02, -6.35], ["Cu", -3.1, -2.83, -3.78], ["Cu", -6.65, 6.35, -8.87], ["Cu", -6.68, 6.39, -6.31], ["Cu", -15.69, 3.48, -6.45], ["Cu", -15.73, 3.65, -4.03], ["Cu", -15.72, -2.3, -1.42], ["Cu", -3.28, 3.35, -3.76], ["Cu", -12.49, 0.35, -3.98], ["Cu", -12.34, 0.4, -1.37], ["Cu", -8.97, 3.1, -5.72], ["Cu", -9.72, 3.38, -3.43], ["Cu", -12.13, -5.94, 1.11], ["Cu", -12.4, -5.86, 3.58], ["Cu", -9.38, -2.82, -1.41], ["Cu", -9.28, -2.72, 1.07], ["Cu", -4.33, -0.56, -4.02], ["Cu", -5.48, -0.19, -1.1], ["Cu", -9.62, 9.48, -6.31], ["Cu", -9.69, 9.41, -3.81], ["Cu", -15.85, 3.73, -1.5], ["Cu", -18.81, -5.45, -11.48], ["Cu", -12.83, 6.69, -3.96], ["Cu", -12.85, 6.66, -1.52], ["Cu", -12.38, 0.35, 1.27], ["Cu", -15.19, -9.0, -8.75], ["Cu", -9.94, 3.82, -1.06], ["Cu", -12.06, -6.05, -11.27], ["Cu", -6.64, 6.42, -3.71], ["Cu", -9.38, -2.83, -13.65], ["Cu", -12.19, -11.97, -8.85], ["Cu", -12.14, -11.96, -6.37], ["Cu", -8.88, -9.14, -11.17], ["Cu", -8.99, -9.12, -8.74], ["Cu", -3.2, 3.2, -1.22], ["Cu", -6.09, -5.91, -11.24], ["Cu", -9.54, 3.56, -16.42], ["Cu", -9.52, 3.58, -13.98]]}, "notes_on_the_results": {"doubts": ["In the relaxation up to 20% of a cell's atoms on sites moved by over 0.6 Å, so the lattice has partly rebuilt itself, and the name says only how it began.", "A cell changed its shape by 3%, which a film's surroundings might not allow.", "A relaxation stopped early, with forces of up to 0.09 eV/Å and pressures of up to 0.1 GPa."]}, "run_times": ["relaxations with the learned potential PET-MAD, and not DFT, 4 runs (210 atoms): 43 to 133 s each on 4 vCPUs (AMD EPYC, Intel Xeon).", "PBEsol relaxation, in VASP, 10 runs (210 atoms): 405 to 7,246 s each on 32 vCPUs (AMD EPYC, Intel Xeon).", "r²SCAN single point with optical matrix elements, in VASP, 6 runs (210 atoms): 1,344 to 4,623 s each on 32 vCPUs (AMD EPYC, Intel Xeon).", "PBEsol single point with optical matrix elements, in VASP, 6 runs (210 atoms): 1,406 to 4,320 s each on 32 vCPUs (AMD EPYC, Intel Xeon).", "LDA single point with optical matrix elements, in VASP, 6 runs (210 atoms): 1,297 to 1,854 s each on 32 vCPUs (AMD EPYC)."]}